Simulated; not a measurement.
{"formula": "ZnFe2AsO4", "space_group": "C2/c", "property": "band gap", "method": {"name": "HSE06, without phonons or spin–orbit coupling", "program": "dft", "known_error": "In our tests HSE06 left no gap in two magnets that are measured to have one of about 1 eV or more."}, "notes": ["Those differ slightly, which adds to the error of any difference between the runs, and can by itself fail a check.", "The calculation keeps the crystal's symmetry, so it could miss a gap that needs orbitals or charges to order, or atoms to pair.", "The remaining notes are on the crystal's structure and ground state.", "r²SCAN+U can choose the wrong magnetic order, or give one to a crystal that really has none."], "caution": "The crystal's structure or ground state is in some doubt; see the notes after the results.", "structure": {"cell": {"a": 8.194, "b": 8.766, "c": 6.037, "beta": 122.92}, "sites": [["Zn", "4c", 0.25, 0.25, 0], ["Fe", "4a", 0, 0, 0], ["Fe", "4d", 0.25, 0.25, 0.5], ["As", "4b", 0, 0.5, 0], ["O", "8f", 0.0366, 0.2588, 0.0343], ["O", "8f", 0.2067, 0.0224, 0.3865]], "relaxed_in": "r²SCAN+U (U = 2.5 eV on Fe)", "starting_structure": "a calculated one from the Alexandria database"}, "values": {"band_gap_eV": 0.0, "sizes_of_the_largest_moments_within_atomic_spheres_μB": {"Fe": 3.43}}, "ground_state": {"method": "r²SCAN+U", "program": "dft", "energy_above_hull_meV_per_atom": 389, "band_gap_eV": 0.0, "magnetic_order": "antiferromagnetic"}, "notes_on_the_results": {"notes": ["The valence and conduction bands overlap, by at least 0.16 eV.", "The remaining notes are on the crystal's structure and ground state.", "The crystal comes out as a metal with its U, which suits insulators: a U favours moments, and an order of charges or orbitals that would open a gap can be missed."]}, "run_times": {"this_property": ["HSE06 single point with band energies (16 atoms, 80 k-points, bands at 11 k-points, spin-polarised): 2.6 min on 16 vCPUs (AMD EPYC).", "PBEsol+U single point, 2 runs (16 atoms, 18 k-points, spin-polarised): 10 to 11 s each on 4 vCPUs (AMD EPYC).", "PBEsol+U search for the lowest filling of the orbitals (16 atoms, 18 k-points, spin-polarised, light settings): 20 s on 4 vCPUs (AMD EPYC).", "HSE06 single point with band energies (16 atoms, 80 k-points, bands at 15 k-points, spin-polarised): 19 min on 16 vCPUs (AMD EPYC).", "Together these used 5.8 vCPU-hours."]}}